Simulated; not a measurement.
{"formula": "Y2Ni2Al", "space_group": "Immm", "property": "relaxed structure and formation energy", "method": {"name": "r²SCAN", "program": "dft", "known_error": "On alloys and other crystals with few anions or none in our tests, it missed measured formation enthalpies by 0.05 eV per atom and volumes by 1.5% on average. Its competing phases and elements may have used one too. Put on one zero, their energies agreed within 0.13 meV per atom in nine of ten, but about one magnetic run in fifty ended in another state."}, "notes": ["A learned potential took the relaxation's first steps, and DFT finished it. No distortion of lower symmetry was looked for, except any that an order of spins or orbitals brings, so the crystal may be unstable against one.", "The hull is built from a list of measured and predicted phases of these elements, in the same method. Most of those were relaxed by a learned potential and then loosely by DFT, which in a few left the potential's cell as it was.", "In our tests the cohesive energies of 22 transition metals missed by 0.4 eV per atom on average, and a compound carries its elements' errors in proportion.", "The states at the Fermi level are averaged over about 0.1 eV.", "The formation energy is relative to hcp Y (ferromagnetic in r²SCAN, unlike the real metal; the moments lower that metal by about 40 meV per Y atom), ferromagnetic fcc Ni and fcc Al.", "The relaxed crystal is itself among the listed phases, one from the Materials Project."], "caution": "Some of these results are doubtful; see the notes after them.", "values": {"formation_energy_eV_per_atom": -0.52, "energy_above_hull_meV_per_atom": 0, "cohesive_energy_eV_per_atom": 4.75, "band_gap_eV": 0.0, "states_at_fermi_level_per_eV_per_atom": 0.58, "unenhanced_sommerfeld_coefficient_mJ_per_K2_per_mol_of_atoms": 1.37, "density_g_per_cm3": 5.73, "volume_Å3_per_atom": 18.69, "magnetic_order": "none", "dimensions_of_bonding": 3, "is_polar": false, "nearest_neighbours_Å": {"Ni–Ni": 2.52, "Ni–Al": 2.53, "Y–Ni": 2.87}, "neighbours": {"Y": "6 Ni (2 at 2.87 and 4 at 2.96 Å), 4 Al (2 at 3.17 and 2 at 3.24 Å) and 5 Y (1 at 3.37 and 4 at 3.49 Å)", "Ni": "2 Ni at 2.52 and 2.86 Å, 2 Al at 2.53 Å and 6 Y (2 at 2.87 and 4 at 2.96 Å)", "Al": "4 Ni at 2.53 Å and 8 Y (4 at 3.17 and 4 at 3.24 Å) [icosahedron]"}, "lowest_mixture_of_other_formulas": [{"formula": "YNiAl", "space_group": "Pnma", "share_of_atoms": 0.6, "formation_energy_eV_per_atom": -0.598, "structure_is_by_analogy": true}, {"formula": "YNi", "space_group": "Pnma", "share_of_atoms": 0.4, "formation_energy_eV_per_atom": -0.374, "structure_is_from": "the Materials Project"}], "energy_above_that_mixture_meV_per_atom": -11}, "structure": {"cell": {"a": 4.163, "b": 5.379, "c": 8.345}, "sites": [["Y", "4i", 0, 0, 0.298], ["Ni", "4g", 0, 0.2661, 0], ["Al", "2b", 0, 0.5, 0.5]], "relaxed_in": "r²SCAN", "before_relaxation": {"source": "a calculated one from the Materials Project", "space_group": "Immm", "cell": {"a": 4.169, "b": 5.379, "c": 8.316}, "sites": [["Y", "4i", 0, 0, 0.2968], ["Ni", "4g", 0, 0.2679, 0], ["Al", "2b", 0, 0.5, 0.5]]}}, "notes_on_the_results": {"notes": ["Learned potentials relaxed some other structures of this formula and put them higher, and DFT didn't calculate them, so one may still be lower. The nearest is in space group Cmmm, and is estimated to lie about 55 meV per atom higher.", "No lower state came from starting with parallel or opposed spins."]}, "run_times": {"relaxation_and_ground_state": ["r²SCAN single point, 12 runs: from 7 s (5 atoms, 432 k-points, light settings) to 38 s (10 atoms, 216 k-points, spin-polarised, light settings) on 4 vCPUs, summing to 4.2 min.", "r²SCAN relaxation, 2 runs (5 atoms): 13 s (480 k-points, 5 steps) and 24 s (1,152 k-points, 4 steps) on 4 vCPUs (Intel Xeon).", "r²SCAN single point with band energies (5 atoms, 480 k-points, bands at 372 k-points): 22 s on 4 vCPUs (Intel Xeon 6975P-C).", "Together these used 21 vCPU-minutes."]}}